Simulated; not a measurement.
{"formula": "Mn3Nb(PO4)6", "space_group": "R3", "property": "surface energy and work function", "of": {"face": "(0 0 0 1)", "terminations": ["Mn, with 3 O at 0.22 Å, 3 O at 1.06 Å, 3 P at 1.32 Å, 3 O at 1.47 Å and MnO3 at 2.64 Å beneath it as cut", "Mn, with 3 O at 0.23 Å, 3 O at 1.08 Å, 3 P at 1.36 Å, 3 O at 1.49 Å and Nb at 2.58 Å beneath it as cut"]}, "method": {"name": "r²SCAN on a slab", "program": "dft", "known_error": "In our r²SCAN tests on four faces of Fe and Ni, work functions were 0.25 to 1.0 eV too low, and Fe's mean surface energy matched measurement; other magnets' are untested."}, "notes": ["The slab was started in the crystal's magnetic order, and no other was tried at the face.", "The surface stress is rough: in our test on one face of a metal, it went from 0.8 to 1.9 N/m with the mesh and the thickness.", "The moments are sizes, for each element's outermost atoms, however deep those lie. Each is within a sphere whose radius is about 0.4 of its atom's shortest bond, so a change in that bond at the face changes the value by that alone.", "The cut breaks 10.3 Mn–O (1.85 to 1.88 Å) bonds per nm², for the two new faces together.", "The slab's two sides differ, so its energy and stress are their means, and any pair of numbers is in the order of the terminations.", "The slab's atoms weren't shaken in DFT, so any distortion that orders the orbitals at the face may have been missed. In our tests with a U on six faces whose ions have a choice of orbitals, shaking lowered two surface energies, by 12 and 23%.", "The slab is bare and stoichiometric. A learned potential (PET-OMat) chose its cut and starting positions, from which r²SCAN relaxed it, with its middle held. A reconstruction may have been missed, and no other thickness was tried.", "The remaining notes are on the crystal's structure and ground state.", "Without a U, r²SCAN can turn an insulating oxide or halide with moments into a metal.", "r²SCAN can give a metal moments that are too large, or that the real one lacks, and can choose the wrong order."], "caution": "Some of these results are doubtful; see the notes after them.", "values": {"mean_surface_energy_J_per_m2": 1.3, "work_function_eV": [7.47, 7.32], "mean_tensile_surface_stress_averaged_over_directions_N_per_m": -1.0, "outer_atoms_move_out_from_slab_middle_A": [{"Mn": -0.72}, {"Mn": -0.81}], "moment_within_spheres_of_topmost_atoms_μB": [{"Mn": 3.17}, {"Mn": 3.23}], "their_moment_within_spheres_in_the_crystal_μB": [{"Mn": 2.41}, {"Mn": 2.5}]}, "structure": {"cell": {"a": 8.212, "c": 21.671}, "sites": [["Mn", "3a", 0, 0, 0], ["Mn", "3a", 0, 0, 0.2117], ["Mn", "3a", 0, 0, 0.5064], ["Nb", "3a", 0, 0, 0.7205], ["P", "9b", 0.0049, 0.2905, 0.606], ["P", "9b", 0.0137, 0.7291, 0.1104], ["O", "9b", 0.0188, 0.8221, 0.049], ["O", "9b", 0.0214, 0.1881, 0.9462], ["O", "9b", 0.076, 0.2167, 0.2606], ["O", "9b", 0.0816, 0.2163, 0.555], ["O", "9b", 0.1439, 0.4718, 0.3335], ["O", "9b", 0.1493, 0.688, 0.4375], ["O", "9b", 0.1939, 0.7369, 0.8293], ["O", "9b", 0.2104, 0.7621, 0.1233]], "relaxed_in": "r²SCAN", "starting_structure": "a calculated one from the Alexandria database", "slab": {"atoms": 68, "thickness_A": 14.4, "surface_cell": {"a": 8.21, "b": 8.21, "gamma": 120.0}}}, "ground_state": {"method": "r²SCAN", "program": "dft", "energy_above_hull_meV_per_atom": 43, "magnetic_order": "ferrimagnetic", "kind_of_order_is_decided_in_this_method": false}, "notes_on_the_results": {"notes": ["Those differ slightly, which adds to the error of any difference between the runs, and can by itself fail a check.", "In r²SCAN+U (U = 1.7 eV on Mn) the crystal is a metal. Here it's relaxed and cut without the U, which our slabs keep only for closed shells, or for magnets with a clear gap. The slab's d or f electrons may still have settled in other orbitals than the crystal's, which isn't checked directly.", "The remaining notes are on the crystal's structure and ground state.", "The magnetic order is undecided, since the lowest states are too close to rank with confidence.", "The ground state's Fermi level lies less than 0.1 eV below a gap of about 2.0 eV, with 1 hole between them for every 34 atoms. A functional without exact exchange, or a high symmetry, can spread out a carrier that the real crystal traps."]}, "run_times": {"this_property": ["The learned potential PET-OMat, first guess at the structure, which DFT may not use (34 atoms): 10 s on 4 vCPUs (AMD EPYC).", "The learned potential PET-OMat, screening and relaxations of candidate slabs, 4 runs: from 2.5 min (at most 96 atoms, 1 face) to 16 min (at most 200 atoms, 13 faces) on 16 vCPUs, summing to 25 min.", "r²SCAN relaxation in a fixed cell, 2 runs (68 atoms, 25 k-points, spin-polarised, cell with vacuum): 4.7 min (10 steps) and 16 min (12 steps) on 16 vCPUs.", "r²SCAN single point, 5 runs (spin-polarised): from 3.3 min (34 atoms, 490 k-points) to 7.1 min (34 atoms, 441 k-points) on 16 vCPUs, summing to 29 min.", "r²SCAN relaxation in a fixed cell (68 atoms, 25 k-points, spin-polarised, cell with vacuum, 7 steps): 17 min on 16 vCPUs (AMD EPYC).", "r²SCAN single point (68 atoms, 49 k-points, spin-polarised, cell with vacuum): 9.2 min on 16 vCPUs (Intel Xeon).", "Together these used 27 vCPU-hours.", "These runs were for 3 cuts of its faces together."]}}